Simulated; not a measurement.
{"formula": "FeCl2F", "space_group": "Pnna", "property": "magnetic ordering temperature, exchange couplings and magnons", "method": {"name": "r²SCAN+U (U = 2.5 eV on Fe) fit to collinear orders' energies, with a classical Monte Carlo", "program": "The DFT code and UppASD 6.0.2", "known_error": "On oxides and fluorides with a U it was mostly too low, and came within a quarter of the measured ordering temperature for 7 of 9 in our first test but only 1 of 11 in a second, where it gave 0.1 to 2 times the measured one, and it was far too high for a ferromagnetic iodide."}, "notes": ["The couplings are from the energies of collinear orders, with the relaxed crystal held. 21 runs were made, in cells of up to 32 atoms. The k-meshes have 16 to 36 points.", "The magnons are from linear spin-wave theory without anisotropy.", "The Curie–Weiss temperature is much rougher than an ordering temperature, and can have the wrong sign where couplings compete.", "A coupling's neighbours are the number of such pairs that an atom of its first site has, on average.", "With the same couplings, quantum spins S would have mean-field and Curie–Weiss temperatures (S + 1)/S times as large as these classical ones.", "With a U the couplings and magnons may still be too strong. Classical spins order too low, which can hide that in the temperature.", "The remaining notes are on the crystal's structure and ground state.", "In our tests on five chlorides and bromides, the gap in r²SCAN with a U was up to 1.5 eV too narrow. We have tested no fluoride, whose gap may be several eV too narrow.", "r²SCAN+U can choose the wrong magnetic order, or give one to a crystal that really has none."], "caution": "Some of these results are doubtful; see the notes after them.", "values": {"neel_temperature_K": 92, "mean_field_temperature_K": 185, "curie_weiss_temperature_K": -140, "model_keeps_the_order": true, "magnon_bandwidth_meV": 23, "fastest_magnon_speed_km_per_s": 6.6, "slowest_magnon_speed_km_per_s": 2.9, "mean_spins_with_what_they_induce_μB": {"Fe": 5.0}, "chief_couplings": [{"pair": "Fe–Fe", "distance_Å": 3.66, "neighbours": 2, "spins": "parallel", "J_meV": 3.6}, {"pair": "Fe–Fe", "distance_Å": 3.84, "neighbours": 2, "spins": "opposed", "J_meV": -19.9}, {"pair": "Fe–Fe", "distance_Å": 6.51, "neighbours": 2, "spins": "parallel", "J_meV": -0.7}, {"pair": "Fe–Fe", "distance_Å": 7.22, "neighbours": 2, "spins": "opposed", "J_meV": -1.1}]}, "structure": {"cell": {"a": 6.148, "b": 5.386, "c": 9.432}, "sites": [["Fe", "4c", 0.25, 0, 0.1049], ["Cl", "8e", 0.0765, 0.2373, 0.922], ["F", "4d", 0.1721, 0.25, 0.25]], "relaxed_in": "r²SCAN+U (U = 2.5 eV on Fe)", "starting_structure": "a calculated one from the Open Quantum Materials Database"}, "ground_state": {"method": "r²SCAN+U", "program": "dft", "energy_above_hull_meV_per_atom": 74, "magnetic_order": "antiferromagnetic"}, "notes_on_the_results": {"notes": ["They are fitted to E = −Σ J e·e over pairs of unit vectors, so a positive J favours parallel spins. There are 9 couplings, out to 7.2 Å, which take in those of longer bonds. Of the couplings, 5 are too small to tell from none, and taken as none. The fit has no separate term for one bond within that reach, at 6.51 Å, so its coupling is either missing or taken in by others. The fit misses the energies by 0.78 meV per spin, where those energies span 48 meV per spin. With only 7 of the couplings it misses by 1.4, so the others may be standing in for something else, and the results are rough.", "All of one atom's couplings add up to: Fe +47.8 meV. In such a sum each counts as positive where it favours this order. In the model, parallel spins lie 42 meV per spin above this order, with the structure held.", "In the model this order is stable against every small turn, so no spiral, canting or other order lies lower."]}, "run_times": {"this_property": ["r²SCAN+U single point, 12 runs (spin-polarised): from 15 s to 36 s (both of those: 16 atoms, 36 k-points) on 4 vCPUs, summing to 5.5 min.", "r²SCAN+U single point, 9 runs (32 atoms, 16 k-points, spin-polarised): 9 to 16 s each on 16 vCPUs (Intel Xeon), summing to 1.7 min.", "UppASD, classical Heisenberg Monte Carlo temperature scan with the model's ground state and spin waves (4 spins and 16 couplings per cell, supercells of some thousands of spins): 16 s on 16 vCPUs (Intel Xeon).", "Together these used 53 vCPU-minutes."]}}